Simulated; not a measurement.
{"formula": "SrPtSn2Si", "space_group": "I4mm", "property": "electric field gradients and quadrupole couplings", "method": {"name": "r²SCAN", "program": "dft", "known_error": "These runs use's own PAW data, which differ from the ground state's."}, "notes": ["The gradients are for atoms at rest. Vzz is the tensor's principal value of largest size. A coupling is the size of eQVzz/h, for the isotope's tabulated quadrupole moment Q (Stone, IAEA, INDC(NDS)-0833, 2021).", "Spin–orbit coupling is left out, which can move the gradients at and beside Pt and Sn. In our tests it moved some heavy elements' by next to nothing, and Bi's in Bi₂Se₃ by over half.", "We haven't compared a gradient at Pt with measurement, so the known error doesn't cover it.", "The remaining notes are on the crystal's structure and ground state.", "r²SCAN puts grey tin, the reference for Sn, about 0.1 eV per atom too far below white tin, the metal (against the real difference in Mehl et al., arXiv:2010.07168). So a metal's formation energy can be about 0.1 eV too high for each Sn atom, as our fit to measured intermetallics also finds, with a wide scatter. That changes its energy above the hull only where elemental Sn is a competing phase."], "caution": "Some of these results are doubtful; see the notes after them.", "values": {"sites": {"Sr": {"Vzz_1e21_V_per_m2": 2.99, "asymmetry": 0.0, "isotope": "87Sr", "quadrupole_coupling_size_MHz": 22.0, "highest_NQR_line_MHz": 3.67}, "Pt": {"Vzz_1e21_V_per_m2": -12.0, "asymmetry": 0.0, "Vzz_axis": "along c (towards a neighbouring Si)"}, "Sn": {"Vzz_1e21_V_per_m2": 18.5, "asymmetry": 0.38}, "Si": {"Vzz_1e21_V_per_m2": -4.53, "asymmetry": 0.0}}}, "structure": {"cell": {"a": 4.674, "c": 10.711}, "sites": [["Sr", "2a", 0, 0, 0], ["Pt", "2a", 0, 0, 0.3702], ["Sn", "4b", 0, 0.5, 0.2431], ["Si", "2a", 0, 0, 0.5867]], "relaxed_in": "r²SCAN", "starting_structure": "a calculated one from the Open Quantum Materials Database"}, "ground_state": {"method": "r²SCAN", "program": "dft", "energy_above_hull_meV_per_atom": 44, "magnetic_order": "none"}, "notes_on_the_results": {"notes": ["By Löwdin's projections in the DFT code, Pt's d orbitals hold 9.04 electrons, and dxy + dx²−y² − (dxz + dyz)/2 − dz² is +0.02, with z along the axis of Vzz. These counts move charge from anions to cations, so they compare only between sites with like neighbours, and to about 0.03 electron. A positive imbalance makes Vzz more positive, but uneven p orbitals, which aren't counted, often outweigh it.", "The gradient at Pt is what is left of large parts that cancel.", "At Sr, Sn and Si, a coarser mesh of k-points may change the gradient by up to a quarter, or by 0.04 × 10²¹ V/m² where it is small."]}, "run_times": {"this_property": ["r²SCAN single point with electric field gradients (5 atoms, 3,888 k-points): 2.4 min on 4 vCPUs (Intel Xeon).", "r²SCAN single point with electric field gradients on a coarser k-mesh as a check (5 atoms, 1,600 k-points): 55 s on 4 vCPUs (Intel Xeon).", "r²SCAN single point (5 atoms, 864 k-points): 16 s on 4 vCPUs (AMD EPYC).", "Together these used 14 vCPU-minutes."]}}